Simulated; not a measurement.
{"formula": "SrAgIn", "space_group": "Imm2", "property": "Bader charges", "method": {"name": "r²SCAN, with Bader's analysis of the density", "program": "our DFT code", "known_error": "In our tests on over 100 crystals, our DFT code's and VASP's mean charges of an element differed by 0.01 e in the median, and by about 0.3 e at most, in perchlorates, where our DFT code's match a calculation with all the electrons."}, "notes": ["A Bader charge is not an oxidation state: in a salt it's usually smaller, and in an alloy it also counts how the atoms share the space.", "Our own script averages the atoms' charges, and gives any maximum of the density on a bond between two like atoms of a non-metal or metalloid to those atoms.", "Electrons between the atoms, as in an electride, count as an atom's unless the density has a maximum there."], "caution": "The crystal's structure or ground state is in some doubt; see the notes after the results.", "values": {"mean_charges_e": {"Sr": 1.36, "Ag": -0.79, "In": -0.57}, "mean_basin_volumes_Å3": {"Sr": 21.0, "Ag": 29.8, "In": 31.9}}, "structure": {"cell": {"a": 4.972, "b": 7.994, "c": 8.321}, "sites": [["Sr", "2a", 0, 0, 0], ["Sr", "2b", 0, 0.5, 0.1022], ["Ag", "4d", 0, 0.1973, 0.3863], ["In", "4d", 0, 0.3119, 0.7153]], "relaxed_in": "r²SCAN", "starting_structure": "a calculated one from the Open Quantum Materials Database"}, "ground_state": {"method": "r²SCAN", "program": "our DFT code", "energy_above_hull_meV_per_atom": 0, "magnetic_order": "none"}, "notes_on_the_results": {"notes": ["The remaining notes are on the crystal's structure and ground state.", "Learned potentials relaxed some other structures of this formula and put them higher, and DFT didn't calculate them, so one may still be lower."]}, "run_times": {"this_property": ["Our DFT code, r²SCAN single point with Bader charges (6 atoms, 576 k-points): 30 s on 4 vCPUs (AMD EPYC)."]}}